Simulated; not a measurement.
{"property": "migration barrier of a dopant or an impurity", "host": "Y3Al5O12", "host_structure": "garnet", "guest": "Ta", "defect": "interstitial Ta", "charge": 5, "unpaired_electrons": 0, "choice_of_charge": "A rough first look in r²SCAN tried the charges +5, +4, +3 and +2. This one was taken as the lowest of those over part of the gap. It needn't be the stable one at a given Fermi level.", "definition": "The highest point of the lowest path that was found on which the guest can travel without end in at least one direction, counted from the defect's lowest form (a form is a relaxed local minimum), at a fixed charge and spin. As for diffusion in equilibrium, the path needn't pass through that form, though a guest that starts there has to get out of it first. The guest may take a host atom's site while that atom stays beside it (within 3.3 Å for the lowest form, unless the path has a lower one, and about 4.7 Å on the way, or 0.3 Å more in the larger cell). It leaves out the energy to form the defect, and any trapping at others.", "method": "Plane-wave PAW DFT in our DFT code, on the host's r²SCAN lattice, with the supercell fixed and all atoms free. Forms were relaxed from many starts and joined by climbing-image elastic bands, in r²SCAN at 420 eV, in 80 sites with one mean-value k-point. The search then went on from its low forms and hops in 320 sites with the Γ point. In all it took 335 relaxations and 301 bands in r²SCAN. r²SCAN's barrier is from single points on the deciding structures, at 520 eV with one mean-value k-point. HSE06's adds to each of those the change from r²SCAN to HSE06 in the 80-site cell, where both relaxed the forms and the bands. HSE06 had no search of its own. The barrier has no spin polarisation. Single points at 420 eV, with the searches' k-points, then tested the lowest form and the highest saddle against r²SCAN's triplet and, if that lay under 2.5 eV above, against a start with opposite spins. Warnings about magnetism can come from those. A charged cell has a uniform background, and no correction, which would nearly cancel in a barrier. There is no zero-point, thermal, spin–orbit or added dispersion term.", "known_errors": "Against measured barriers of interstitials, r²SCAN missed 13 in covalent semiconductors, mostly silicon, by 0.11 eV on average (at worst 0.75 too low); 5 of H, Li and He in TiO₂, SnO₂ and In₂O₃ by 0.42 eV on average (at worst 1.15 too low); and 10 loosely measured ones, most in nitrides, by 0.43 eV on average (at worst 1.15 too low). HSE06 did about as well. None was of a halogen or in HfO₂, ZrO₂ or Al₂O₃, and a measured barrier can include trapping or be along a harder direction. The search can miss a lower form or path. A second one, with other random starts and twice the effort, moved 3 of 97 barriers by over 0.1 eV. VASP, on the same structures, came within 0.02 eV of 18 r²SCAN barriers of closed-shell defects in hosts with a gap, on average, and 0.11 at worst.", "doubts": ["Some of these results are doubtful; see the notes after them."], "migration_barrier_eV": {"r2SCAN": 2.06, "HSE06": 2.08}, "r2SCAN_barrier_is_for_travel": "in all three dimensions", "directions": {"about": "These are r²SCAN's as relaxed, and those by extent count from form A. Directions and planes are in the conventional cell, and stand for their equivalents, which together may span more dimensions than one path does. All but the lowest had a lighter search, and so are upper bounds.", "r2SCAN_barriers_by_extent_of_travel_eV": {"in all three dimensions": 2.06}, "if_it_never_rests_on_a_host_site": {"r2SCAN_barrier_eV": 1.3, "from_a_form_whose_r2SCAN_energy_is_eV": 0.88, "which_is": "Ta between the sites. Nearest to the guest are 6 O at 1.84 to 2.13 Å."}}, "path": {"about": "Structures and energies here are r²SCAN's as relaxed, before the final single points, and energies count from form A. A letter stands for all of a form's copies by symmetry, and a hop may be taken either way. Up to five of the lowest forms are listed, with those on the path. Other atoms than those named may lie well off their sites.", "forms": {"A": {"r2SCAN_energy_eV": 0.0, "is": "Ta on a site of Al, with a displaced Al atom 3.0 Å from it. Nearest to the guest are 6 O at 1.94 to 2.07 Å."}, "B": {"r2SCAN_energy_eV": 0.07, "is": "Ta on a site of Al, with a displaced Al atom 3.0 Å from it. Nearest to the guest are 6 O at 1.91 to 2.09 Å."}, "C": {"r2SCAN_energy_eV": 0.34, "is": "Ta on a site of Al, with a displaced Al atom 4.0 Å from it. Nearest to the guest are 4 O at 1.83 to 1.86 Å."}, "D": {"r2SCAN_energy_eV": 0.65, "is": "Ta on a site of Al, with a displaced Al atom 3.1 Å from it. Nearest to the guest are 6 O at 1.90 to 2.07 Å."}, "E": {"r2SCAN_energy_eV": 0.84, "is": "Ta on a site of Al, with a displaced Al atom 3.0 Å from it. Nearest to the guest are 5 O at 1.89 to 2.03 Å and 1 O at 2.23 Å."}, "F": {"r2SCAN_energy_eV": 0.88, "is": "Ta between the sites. Nearest to the guest are 6 O at 1.84 to 2.13 Å."}, "G": {"r2SCAN_energy_eV": 1.02, "is": "Ta between the sites. Nearest to the guest are 6 O at 1.85 to 2.14 Å."}, "H": {"r2SCAN_energy_eV": 1.04, "is": "Ta on a site of Al, with a displaced Al atom 4.7 Å from it. Nearest to the guest are 4 O at 1.83 to 1.88 Å."}, "I": {"r2SCAN_energy_eV": 1.04, "is": "Ta on a site of Al, with a displaced Al atom 4.1 Å from it. Nearest to the guest are 4 O at 1.83 to 1.84 Å."}, "J": {"r2SCAN_energy_eV": 1.42, "is": "Ta 0.6 Å from a site of Al, with a displaced Al atom 3.2 Å from it. Nearest to the guest are 4 O at 1.84 to 1.96 Å and 1 O at 2.17 Å."}, "K": {"r2SCAN_energy_eV": 1.52, "is": "Ta 0.8 Å from a site of Al, with a displaced Al atom 3.0 Å from it. Nearest to the guest are 5 O at 1.84 to 2.15 Å."}, "L": {"r2SCAN_energy_eV": 1.58, "is": "Ta on a site of Al, with a displaced Al atom 4.5 Å from it. Nearest to the guest are 4 O at 1.83 to 1.88 Å."}, "M": {"r2SCAN_energy_eV": 1.59, "is": "Ta between the sites, with a displaced Al atom 2.6 Å from it. Nearest to the guest are 6 O at 1.82 to 2.20 Å."}}, "hops": [{"hop": 1, "between": ["F", "G"], "largest_moves": "O by 0.7 Å", "r2SCAN_energies_along_it_eV": [0.88, 0.97, 1.07, 1.04, 1.02]}, {"hop": 2, "between": ["F", "G"], "largest_moves": "O by 0.7 Å and O by 0.6 Å", "r2SCAN_energies_along_it_eV": [0.88, 0.9, 0.9, 1.07, 1.02]}, {"hop": 3, "between": ["M", "F"], "largest_moves": "Al by 1.2 Å and Ta by 1.0 Å", "r2SCAN_energies_along_it_eV": [1.59, 1.63, 1.39, 1.26, 0.9, 0.88]}, {"hop": 4, "between": ["M", "K"], "largest_moves": "Al by 1.1 Å and Ta by 0.4 Å", "r2SCAN_energies_along_it_eV": [1.59, 1.81, 1.72, 1.59, 1.55, 1.52]}, {"hop": 5, "between": ["J", "K"], "largest_moves": "Al by 0.9 Å", "r2SCAN_energies_along_it_eV": [1.42, 1.61, 1.91, 1.62, 1.54, 1.52]}, {"hop": 6, "between": ["I", "J"], "largest_moves": "Al by 1.4 Å and Ta by 0.6 Å", "r2SCAN_energies_along_it_eV": [1.04, 1.81, 1.68, 1.57, 1.42]}, {"hop": 7, "between": ["C", "I"], "largest_moves": "Al by 1.6 Å", "r2SCAN_energies_along_it_eV": [0.34, 0.67, 1.35, 1.47, 1.27, 1.04]}, {"hop": 8, "between": ["C", "H"], "largest_moves": "Al by 1.6 Å, Al by 1.2 Å and Al by 1.1 Å", "r2SCAN_energies_along_it_eV": [0.34, 0.53, 1.3, 1.48, 1.79, 1.96, 2.02, 1.85, 1.65, 1.24, 1.04]}, {"hop": 9, "between": ["H", "L"], "largest_moves": "Al by 1.7 Å, Al by 1.5 Å and Al by 1.2 Å", "r2SCAN_energies_along_it_eV": [1.04, 1.22, 1.61, 1.76, 1.93, 1.82, 1.76, 1.58]}, {"hop": 10, "between": ["L", "C"], "largest_moves": "Al by 1.8 Å and Al by 1.4 Å", "r2SCAN_energies_along_it_eV": [1.58, 1.77, 2.06, 1.92, 1.73, 1.43, 1.14, 0.46, 0.34], "is_the_highest": true}], "a_sequence_of_hops_that_repeats": [1, 2, 3, 4, 5, 6, 7, 8, 9, 10, 8, 9, 10, 7, 6, 5, 4, 3], "at_the_highest_saddle": "Nearest to the guest are 4 O at 1.82 to 1.90 Å.", "r2SCAN_top_of_the_lowest_path_found_that_passes_through_A_as_relaxed_eV": 3.17}, "r2SCAN_as_relaxed_by_sites_in_the_supercell_eV": {"80": 2.1, "320": 2.06, "80, for the larger cell's form and saddle": 1.81}, "structures": {"about": "The cells are the host's r²SCAN ones. The atoms are those within 4.5 Å of the guest, in Å from it, as r²SCAN relaxed them. The saddle needn't lie beside the lowest form.", "space_group": "Ia-3d (230)", "conventional_cell_ang": [[12.009, 0.0, 0.0], [0.0, 12.009, 0.0], [0.0, 0.0, 12.009]], "supercell_ang": [[12.009, 12.009, 0.0], [12.009, -12.009, 0.0], [-12.009, 0.0, -12.009]], "lowest_form": ["Ta 0.00 0.00 0.00", "O -0.65 0.38 -1.79", "O 1.82 0.59 -0.36", "O 0.34 -1.84 -0.57", "O -1.80 -0.62 0.51", "O -0.40 1.85 0.62", "O 0.55 -0.37 1.96", "Al -1.81 -0.81 2.31", "Al 3.04 -0.03 -1.54", "Al 1.47 -3.09 0.06", "Al -0.04 1.54 -3.06", "Al -1.59 3.07 0.00", "Y 3.13 0.06 1.50", "Y -0.09 -1.54 -3.12", "Y -3.17 -0.03 -1.47", "Y 1.48 3.17 0.01", "Y 0.01 1.67 3.11", "Y -1.61 -3.16 -0.04", "O -2.32 1.21 2.56", "O 2.31 -1.21 -2.61", "O 1.14 2.63 -2.35", "O 2.57 -2.38 1.24", "O -1.43 -2.55 2.38", "O -2.66 2.39 -1.22", "Al 0.56 -1.22 3.59", "O -0.96 -0.41 3.96", "O 4.20 -0.62 -0.37", "O 2.34 1.28 3.33", "O 0.53 0.36 -4.21", "O 3.31 2.43 1.21", "O 0.28 -4.23 0.64", "O -0.44 4.25 -0.58", "O -2.45 -1.20 -3.34", "O -1.28 -3.37 -2.38", "O -3.43 -2.37 -1.18", "O 1.15 3.44 2.39", "Al -3.87 0.74 1.84", "O -4.37 0.71 0.23"], "highest_saddle": ["Ta 0.00 0.00 0.00", "O 1.29 -0.55 -1.16", "O 0.67 1.25 1.16", "O -1.18 0.76 -1.18", "O -0.48 -1.34 1.25", "O -2.49 -1.62 -0.89", "Y -0.07 0.19 3.16", "Y 0.05 0.16 -3.18", "O -1.72 2.72 0.87", "O 2.64 1.88 -0.94", "O 2.10 -2.54 0.84", "Al -0.60 -3.16 1.15", "Al -3.06 0.13 -1.56", "Al 0.01 3.23 1.50", "Al 3.17 0.18 -1.61", "O -0.29 -2.20 -2.80", "O -2.33 0.47 2.67", "O -0.37 -3.53 -0.51", "O -3.56 0.48 0.27", "O 2.36 -0.67 2.63", "Al -1.50 -2.84 -1.71", "Al -2.97 1.64 1.48", "O 0.39 3.68 -0.31", "O 0.39 2.50 -2.75", "O 3.74 -0.13 0.20", "Y 1.59 -3.00 -1.70", "Al 1.53 3.12 -1.54", "Y -3.24 -1.35 1.59", "Y 3.15 1.66 1.50", "Al 3.38 -1.36 1.32", "Y -1.48 3.23 -1.58", "Al 1.57 -2.60 2.52", "O -2.36 -0.23 -3.31", "O -0.34 2.53 3.26", "O 2.44 0.49 -3.32", "O 0.39 -2.09 3.67", "O 3.40 -1.65 -2.13", "O -2.03 -3.25 2.10", "O -3.32 1.92 -2.11", "O 1.82 3.46 2.05"]}, "notes_on_the_results": {"doubts": ["In r²SCAN a form with the displaced host atom further from the guest, or the host further rearranged, lies up to 0.5 eV below the lowest compact form. It isn't the zero here, so the barrier may be too low by that much, or the defect may break up before it travels."]}, "warnings_in_any_run_including_those_set_aside": {"cutoff_below_recommended": "The cutoff of 420 eV is below the recommended 500 eV.", "changed_orbitals": "An atom's p, d or f electrons moved to other orbitals or atoms between two SCF runs.", "changed_spin": "The magnetic moment of an atom or the cell changed by 0.2 Bohr magnetons between two SCF runs.", "neb_end_point": "The last end point is at least 0.394 eV higher than another geometry on the same side of the energy maximum, so the barrier from this end point is underestimated.", "neb_electronic_states": "The barrier may be based on energies from two different electronic states."}, "run_times": ["a first look at one charge, with several r²SCAN relaxations side by side, in our DFT code (81 atoms): 302 s on 16 vCPUs (AMD EPYC).", "a stretch of the search, which is many r²SCAN relaxations and elastic bands, in our DFT code, 8 runs (81 to 321 atoms): 705 to 6,754 s each on 16 vCPUs (AMD EPYC).", "r²SCAN single point, in our DFT code, 2 runs (81 atoms): 15 to 22 s each on 16 vCPUs (AMD EPYC).", "r²SCAN single point, at the higher cutoff and on the finer mesh, in our DFT code, 8 runs (321 atoms): 66 to 113 s each on 16 vCPUs (AMD EPYC).", "relaxations in r²SCAN and then in HSE06, in our DFT code, 2 runs (81 atoms): 55 to 56 s each on 16 vCPUs (AMD EPYC).", "elastic bands in r²SCAN and then in HSE06, with their ends' relaxations, in our DFT code, 6 runs (81 atoms): 218 to 445 s each on 16 vCPUs (AMD EPYC).", "HSE06 single point, in our DFT code (81 atoms): 35 s on 16 vCPUs (AMD EPYC).", "r²SCAN single points that test a closed shell against spin-polarised states, in our DFT code, 3 runs (81 to 321 atoms): 42 to 243 s each on 16 vCPUs (AMD EPYC)."]}